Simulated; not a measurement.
{"formula": "TiV7", "space_group": "R-3m", "property": "electric field gradients and quadrupole couplings", "method": {"name": "r²SCAN", "program": "dft", "known_error": "In our tests on 74 crystals, none a known magnet or with a U, 83 quadrupole couplings lay typically 10% from the measured ones, but small ones can be far off, and in four salts with nearly degenerate d orbitals Fe's Mössbauer splittings were mostly 1.6 to 3 times too large."}, "notes": ["The gradients are for atoms at rest. Vzz is the tensor's principal value of largest size. A coupling is the size of eQVzz/h, for the isotope's tabulated quadrupole moment Q (Stone, IAEA, INDC(NDS)-0833, 2021). A site's number counts its element's sites in the structure's order.", "The gradients are those of the magnetic state, whose order, uneven filling of the orbitals or slight distortion can give a site a gradient or an asymmetry that the structure's symmetry forbids. Where it makes a site's atoms differ, the largest is given. An NQR line leaves out the hyperfine field of that order, which would split it.", "The remaining notes are on the crystal's structure and ground state.", "r²SCAN can give a metal moments that are too large, or that the real one lacks, and can choose the wrong order."], "caution": "Some of these results are doubtful; see the notes after them.", "values": {"sites": {"Ti": {"Vzz_1e21_V_per_m2": 0.72, "asymmetry": 0.0, "isotope": "49Ti", "quadrupole_coupling_size_MHz": 4.28, "highest_NQR_line_MHz": 0.918}, "V1": {"Vzz_1e21_V_per_m2": 0.24, "asymmetry": 0.0, "Vzz_axis": "along c (along its bonds to Ti and V)", "isotope": "51V", "quadrupole_coupling_size_MHz": 0.299, "highest_NQR_line_MHz": 0.064}, "V2": {"Vzz_1e21_V_per_m2": 0.95, "asymmetry": 0.75, "Vzz_axis": "along its bonds to Ti and V", "isotope": "51V", "quadrupole_coupling_size_MHz": 1.19, "highest_NQR_line_MHz": 0.24}, "V3": {"Vzz_1e21_V_per_m2": 0.59, "asymmetry": 0.13, "Vzz_axis": "at 26° to its shortest bond (to V)", "isotope": "51V", "quadrupole_coupling_size_MHz": 0.739, "highest_NQR_line_MHz": 0.158}}}, "structure": {"cell": {"a": 8.591, "c": 10.581}, "sites": [["Ti", "6c", 0, 0, 0.1286], ["V", "6c", 0, 0, 0.3793], ["V", "18h", 0.1634, 0.8366, 0.4565], ["V", "18h", 0.1638, 0.8362, 0.7071]], "relaxed_in": "r²SCAN", "starting_structure": "a calculated one from the Alexandria database"}, "ground_state": {"method": "r²SCAN", "program": "dft", "energy_above_hull_meV_per_atom": 28, "magnetic_order": "antiferromagnetic", "kind_of_order_is_decided_in_this_method": false}, "notes_on_the_results": {"notes": ["At V3, a coarser mesh of k-points changes the gradient by 8%.", "By Löwdin's projections, V1's d orbitals hold 4.03 electrons, and dxy + dx²−y² − (dxz + dyz)/2 − dz² is −0.01, with z along the axis of Vzz; V2's d orbitals hold 4.00 electrons, and dxy + dx²−y² − (dxz + dyz)/2 − dz² is 0.00, with z along the axis of Vzz; V3's d orbitals hold 3.98 electrons, and dxy + dx²−y² − (dxz + dyz)/2 − dz² is −0.01, with z along the axis of Vzz. These counts move charge from anions to cations, so they compare only between sites with like neighbours, and to about 0.03 electron. A positive imbalance makes Vzz more positive, but uneven p orbitals, which aren't counted, often outweigh it.", "At Ti, a coarser mesh of k-points may change the gradient by up to a quarter, or by 0.04 × 10²¹ V/m² where it is small.", "The remaining notes are on the crystal's structure and ground state.", "The magnetic order is undecided, since the lowest states are too close to rank with confidence."]}, "run_times": {"this_property": ["r²SCAN single point with electric field gradients, 2 runs (16 atoms, spin-polarised): 1.7 min (500 k-points) and 2.5 min (864 k-points) on 16 vCPUs (AMD EPYC).", "r²SCAN single point (16 atoms, 432 k-points, spin-polarised): 83 s on 16 vCPUs (AMD EPYC).", "Together these used 90 vCPU-minutes."]}}